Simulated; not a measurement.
{"formula": "SrPdV2O8", "space_group": "P-3m1", "property": "Bader charges", "method": {"name": "r²SCAN, with Bader's analysis of the density", "program": "our DFT code", "known_error": "In our tests on over 100 crystals, our DFT code's and VASP's mean charges of an element differed by 0.01 e in the median, and by about 0.3 e at most, in perchlorates, where our DFT code's match a calculation with all the electrons."}, "notes": ["Sites are numbered by element in the order of the structure's list, and are given only where an element's atoms differ by 0.05 e or more.", "A Bader charge is not an oxidation state: in a salt it's usually smaller, and in an alloy it also counts how the atoms share the space.", "Our own script averages the atoms' charges, and gives any maximum of the density on a bond between two like atoms of a non-metal or metalloid to those atoms.", "The remaining notes are on the crystal's structure and ground state.", "In our tests on compounds of Rh, Ir, Pd, Pt or Au with oxygen or a halogen, the gap in r²SCAN was typically 30 to 50% narrower than HSE06's, which may itself be too wide."], "values": {"mean_charges_e": {"Sr": 1.71, "Pd": 1.71, "V": 2.26, "O": -0.99}, "charges_of_unlike_sites_e": {"O1": -0.95, "O2": -1.01}, "mean_basin_volumes_Å3": {"Sr": 17.5, "Pd": 10.7, "V": 7.8, "O": 16.1}}, "structure": {"cell": {"a": 5.498, "c": 6.756}, "sites": [["Sr", "1a", 0, 0, 0], ["Pd", "1b", 0, 0, 0.5], ["V", "2d", "1/3", "2/3", 0.2482], ["O", "2d", "1/3", "2/3", 0.0063], ["O", "6i", 0.1583, 0.8417, 0.3158]], "relaxed_in": "r²SCAN", "starting_structure": "a calculated one from the Alexandria database"}, "ground_state": {"method": "r²SCAN", "program": "our DFT code", "energy_above_hull_meV_per_atom": 70, "magnetic_order": "none"}, "notes_on_the_results": {"notes": ["The basins leave out 2% of the cell, where the density is under 0.001 electrons per bohr³."]}, "run_times": {"this_property": ["Our DFT code, r²SCAN single point with Bader charges (12 atoms, 288 k-points): 15 s on 4 vCPUs (AMD EPYC)."]}}